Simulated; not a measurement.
{"title": "NF₂• taking H from (*C)₃SiH, on 4H-SiC(0001), with one H on each top Si atom", "sort": "abstraction by a radical", "process": "chemical etching, by neutral molecules or atoms in a vacuum, with no ions, light or solvent", "equation": "(*C)₃SiH + NF₂(g) → (*C)₃Si• + NHF₂(g)", "notation": "A star marks an atom that is bound to the rest of the solid, a dot a dangling bond, and (g) one molecule or atom in the gas.", "surface": "4H-SiC(0001), with one H on each top Si atom.", "molecules": ["NF₂, nitrogen difluoride"], "series": [{"series": "A radical takes an atom from the surface (the surface: 4H-SiC(0001), with one H on each top Si atom; the site: 1; the bond: to H; the atom's end groups: H; the atom's bonds to the solid: 3)", "what_changes": "the etchant", "here": "NF₂"}, {"series": "A radical takes an atom from the surface (the etchant: NF₂; the atom's end groups: H; the atom's bonds to the solid: 3; the kind of bond: an end group's)", "what_changes": "the surface and its site", "here": "4H-SiC(0001), with one H on each top Si atom; site 1; (*C)₃SiH; bond to H"}], "method": {"slab": "The slab was cut from the bulk crystal, with 4 bilayers and an H-capped back. The lowest bilayer and its H are held. For this record DFT relaxed all but the 36 held atoms of the slab's 120 (Si₄₈C₄₈H₂₄), in a periodic cell of 10.65 by 10.65 Å at 120° (0.98 nm²) that is 27.5 Å high. The cell's sides and the held atoms' places were set beforehand, with our DFT code, another plane-wave PAW code.", "dft": "Plane-wave PAW DFT in VASP 6.6.1, with a cutoff of 500 eV, the Γ point alone, Gaussian smearing of 0.01 eV and a dipole correction. Each gas is one molecule in a box, at the same cutoff. The PAW datasets are VASP's C_GW_new, F_GW_new, H_GW, N_GW_new and Si, whose projectors are applied in real space on slabs. Structures were converged on r²SCAN+rVV10's own forces, to 0.03 eV/Å unless a doubt says otherwise, by our optimiser, in which a learned potential only chooses the next point. Each energy is then a single point from a fresh start, with its total moment held at a whole number. Where a closed shell on a slab had orbitals that polarise easily, or a narrow gap, a start with opposed moments was tried too, and a triplet if that won, if the gap was narrow or, in r²SCAN+rVV10, if one atom had filled and empty levels close together. A molecule with a small gap was tried at other total moments. Other methods began from r²SCAN+rVV10's moments, and on a slab kept an open shell's total. The lowest state is given, and that search can miss a lower one. The values in HSE06-D3(BJ), rev-vdW-DF2 and RPBE are such single points on r²SCAN+rVV10's structures, and not those methods' own minima or saddles. RPBE has no dispersion term, so can put a state that dispersion binds, as it does a large adsorbed molecule, far too high. Short launches in RPBE start each run, seed its spins, and print the charges of r²SCAN+rVV10's orbitals, which they then hold still. Their energies and forces, of which VASP can warn, aren't used. HSE06's exact exchange is on VASP's coarser grid (PRECFOCK = Fast), which by an estimate puts about 1% of such cases off by 0.02 to 0.05 eV, or over 10% of a small value.", "search": "Paths were searched with the potential PET-MAD (PET-MAD-S 1.6, learned from r²SCAN without spin), with D3(BJ) added. From 1 choice of reacting atoms it relaxed 103 poses with the bonds half made, tried to climb from 9 of them to saddles, and drove the bonds from 10 other starts, and found 18 paths, repeats included. 3 of the lowest paths were then tried in DFT. The record gives one that runs downhill from the gas if there is one, and otherwise the lowest, preferring those without side reactions. Each saddle has a negative curvature in DFT, and was followed down on both sides. A lower path, or another reaction altogether, may exist. Any barrier between the gas and the path's start wasn't searched for in DFT. Beside those counts, a second search from 27 new starts, with another learned potential, offered DFT one further path. The path that is given came from it. The lowest product was also sought by a second search, from new starts.", "clusters": "A value “on a cluster” is the slab's in HSE06-D3(BJ), plus the named method's less HSE06-D3(BJ)'s on C3H10F2NSi, which is cut from each structure around the reacting atoms, with H on its 9 cut bonds. A gas is its own cluster. Those runs are PySCF's, all-electron and scalar-relativistic (X2C), with density fitting and no counterpoise correction. The functionals are in x2c-TZVPPall with added diffuse functions, and the VV10 and rVV10 terms are evaluated on densities that were converged without them. CCSD(T) is on restricted Hartree–Fock orbitals in x2c-TZVPPall, with a frozen core, and without the empty natural orbitals that MP2 and HSE06 hardly fill. MP2 adds those orbitals and the step to x2c-QZVPPall with diffuse functions, without extrapolating. Whatever the cluster leaves out, such as most of a molecule's binding by dispersion, stays the hybrid's. As a test of the cut, the change from r²SCAN+rVV10 to HSE06-D3(BJ) in the barrier differs by 0.05 eV between cluster and slab, or 7% of that value. In six steps of deposition, ωB97M-V's values on a cluster lay a mean 0.07 eV (6%) from its values on the whole slab in our DFT code, mostly binding more, and 0.19 eV (25%) for one adsorption.", "zero_point_terms": "They are harmonic, from the vibrations of 8 atoms at and around the reacting bonds, with all the others held. DFT's are from central differences of 0.03 Å, which soften the turning of an X–H, so that a free H₂'s or HF's reads up to about 200i cm⁻¹. "}, "known_errors": ["For five abstractions of H from silanes and germane by H or Br atoms in the gas, whose measured activation energies are 0.03 to 0.22 eV, r²SCAN+rVV10 and HSE06-D3(BJ) gave no barrier, and CCSD(T) on r²SCAN+rVV10's paths was 67% too low, so all missed our mark. These checks, and any counts of repeated searches, are from calculations in our DFT code, another code. The quickest 26 of 28 steps that were searched afresh in both codes had the same sort of outcome, though in one a search found only a part of the path. Their r²SCAN+rVV10 barriers and other energies differed by a mean 0.018 eV (under 2%), and by at most 0.05 eV but for two reaction energies (0.13 and 0.28 eV), whose searches probably found different products. The other 2 weren't compared.", "In a random 44 steps with a whole barrier, a harder search from another seed moved that by a mean 0.04 eV (3%), and lowered no highest saddle by over 0.05 eV, but in two it found only a barrier 0.3 or 0.5 eV (5 or 48%) higher. Of eight with a partial or stray path, it lowered one by 1.05 eV (75% of those barriers' mean). Of 11 with no barrier, it gave a saddle in one. ", "Energies are electronic ones, extrapolated to no smearing, with no zero-point, thermal or entropy terms and no spin–orbit coupling. They hold for this slab and coverage, and the slab's size wasn't varied for this case."], "doubts": ["Semilocal DFT spreads an unpaired electron too widely, which usually lowers a radical's barriers, and can remove them."], "reacting_bonds": {"mechanism_searched": "The radical takes H from Si, and leaves with it.", "site_and_mechanism": "directly", "bonds_to_form": ["N121–H109"], "bonds_to_break": ["Si85–H109"]}, "outcome": "One saddle was found on the path. The step's largest rise is from the path's start to the products apart.", "values": [{"quantity": "barrier", "definition": "The energy of the saddle less that of the path's start.", "eV": {"r²SCAN+rVV10": 0.71, "CCSD(T) on a cluster": 1.0, "HSE06-D3(BJ)": 0.79, "rev-vdW-DF2": 0.56, "RPBE": 0.76, "ωB97M-V on a cluster": 0.98}, "agreement": "The slab's 3 methods with dispersion span 0.23 eV, or 32% of r²SCAN+rVV10's value.", "zero_point_term_to_add_eV": {"r²SCAN+rVV10": -0.05}}, {"quantity": "saddle's energy from the gas", "definition": "The energy of the saddle less that of the reactants apart. It's negative where the saddle lies below the gas's level.", "eV": {"r²SCAN+rVV10": 0.6, "CCSD(T) on a cluster": 0.91, "HSE06-D3(BJ)": 0.69, "rev-vdW-DF2": 0.46, "RPBE": 0.8, "ωB97M-V on a cluster": 0.88}, "agreement": "The slab's 3 methods with dispersion agree on the sign, and span 0.23 eV, or 38% of r²SCAN+rVV10's value. RPBE, without dispersion, has the same sign as r²SCAN+rVV10.", "zero_point_term_to_add_eV": {"r²SCAN+rVV10": -0.04}}, {"quantity": "reverse barrier", "definition": "The energy of the saddle less that of the path's end.", "eV": {"r²SCAN+rVV10": 0.14, "CCSD(T) on a cluster": 0.37, "HSE06-D3(BJ)": 0.25, "rev-vdW-DF2": 0.11, "RPBE": 0.21, "ωB97M-V on a cluster": 0.29}, "agreement": "The slab's 3 methods with dispersion span 0.14 eV, or 100% of r²SCAN+rVV10's value.", "zero_point_term_to_add_eV": {"r²SCAN+rVV10": -0.16}}, {"quantity": "largest rise", "definition": "Each method's own largest rise from one state to a later one, between the reactants and the products, among the states that it calculated. In r²SCAN+rVV10 it's from the path's start to the products apart.", "eV": {"r²SCAN+rVV10": 0.81, "CCSD(T) on a cluster": 1.0, "HSE06-D3(BJ)": 0.79, "rev-vdW-DF2": 0.69, "RPBE": 0.8, "ωB97M-V on a cluster": 0.98}, "agreement": "The slab's 3 methods with dispersion span 0.12 eV, or 15% of r²SCAN+rVV10's value.", "zero_point_term_to_add_eV": {"r²SCAN+rVV10": 0.11}}, {"quantity": "adsorption energy", "definition": "The energy of the path's start less that of the reactants apart. It's negative where the gas binds, before it reacts. Only places near the reacting sites were searched.", "eV": {"r²SCAN+rVV10": -0.11, "CCSD(T) on a cluster": -0.09, "HSE06-D3(BJ)": -0.1, "rev-vdW-DF2": -0.1, "RPBE": 0.04, "ωB97M-V on a cluster": -0.1}, "agreement": "The slab's 3 methods with dispersion agree on the sign, and span 0.01 eV, or 9% of r²SCAN+rVV10's value. RPBE, without dispersion, has the opposite sign to r²SCAN+rVV10.", "zero_point_term_to_add_eV": {"r²SCAN+rVV10": 0.01}}, {"quantity": "reaction energy", "definition": "The energy of the products apart less that of the reactants apart. It's negative where the step releases energy. The surface after was relaxed from this path's end, and may not be in its lowest form.", "eV": {"r²SCAN+rVV10": 0.7, "CCSD(T) on a cluster": 0.7, "HSE06-D3(BJ)": 0.67, "rev-vdW-DF2": 0.59, "RPBE": 0.56, "ωB97M-V on a cluster": 0.75}, "agreement": "The slab's 3 methods with dispersion agree on the sign, and span 0.11 eV, or 16% of r²SCAN+rVV10's value. RPBE, without dispersion, has the same sign as r²SCAN+rVV10.", "zero_point_term_to_add_eV": {"r²SCAN+rVV10": 0.12}}, {"quantity": "reaction energy before anything leaves", "definition": "The energy of the path's end less that of the reactants apart.", "eV": {"r²SCAN+rVV10": 0.45, "CCSD(T) on a cluster": 0.54, "HSE06-D3(BJ)": 0.44, "rev-vdW-DF2": 0.35, "RPBE": 0.59, "ωB97M-V on a cluster": 0.58}, "agreement": "The slab's 3 methods with dispersion agree on the sign, and span 0.10 eV, or 22% of r²SCAN+rVV10's value. RPBE, without dispersion, has the same sign as r²SCAN+rVV10.", "zero_point_term_to_add_eV": {"r²SCAN+rVV10": 0.12}}, {"quantity": "desorption energy of what leaves", "definition": "The energy of the products apart less that of the path's end. It includes the surface's relaxation afterwards, and no barrier to it was searched for.", "eV": {"r²SCAN+rVV10": 0.25, "CCSD(T) on a cluster": 0.16, "HSE06-D3(BJ)": 0.23, "rev-vdW-DF2": 0.24, "RPBE": -0.03, "ωB97M-V on a cluster": 0.17}, "agreement": "The slab's 3 methods with dispersion agree on the sign, and span 0.02 eV, or 8% of r²SCAN+rVV10's value.", "zero_point_term_to_add_eV": {"r²SCAN+rVV10": 0.0}}], "rate_constants": {"about": "log₁₀ of rates in s⁻¹ over one saddle at one site, by harmonic transition-state theory. Each takes its method's energies, and r²SCAN+rVV10's quantum vibrations of the atoms that the zero-point terms cover, with those under 50 cm⁻¹ raised to that. The spread is that of the methods with dispersion. It isn't the whole error, since tunnelling, other paths, anharmonic motion and the other atoms' entropy are left out. None is given where a barrier is too low for the theory, or from a molecule that the method binds by under 3kT. They haven't been checked against measurements, and aren't rates of growth or etching.", "tables": [{"of": "From the gas over the saddle. It's for a free site and an ideal gas at 1 Torr, and holds while adsorbed molecules mostly desorb again. None is given where they would mostly fill the site. The products lie above this saddle, so the whole step can be far slower.", "rates": [{"celsius": 25, "log10_per_second": {"r²SCAN+rVV10": -7.7, "CCSD(T) on a cluster": -13.0, "HSE06-D3(BJ)": -9.2, "rev-vdW-DF2": -5.4, "RPBE": -11.1, "ωB97M-V on a cluster": -12.4}, "spread_in_decades": 7.6}, {"celsius": 250, "log10_per_second": {"r²SCAN+rVV10": -3.3, "CCSD(T) on a cluster": -6.3, "HSE06-D3(BJ)": -4.1, "rev-vdW-DF2": -2.0, "RPBE": -5.2, "ωB97M-V on a cluster": -5.9}, "spread_in_decades": 4.3}, {"celsius": 600, "log10_per_second": {"r²SCAN+rVV10": -0.7, "CCSD(T) on a cluster": -2.5, "HSE06-D3(BJ)": -1.2, "rev-vdW-DF2": 0.1, "RPBE": -1.9, "ωB97M-V on a cluster": -2.3}, "spread_in_decades": 2.6}]}, {"of": "From the path's start over the saddle. The molecule can desorb instead, so this doesn't rank gases by how readily they react. The products lie above this saddle, so the whole step can be far slower.", "rates": [{"celsius": 25, "log10_per_second": {"r²SCAN+rVV10": 0.7, "CCSD(T) on a cluster": -4.3, "HSE06-D3(BJ)": -0.6, "rev-vdW-DF2": 3.1, "RPBE": null, "ωB97M-V on a cluster": -3.8}, "spread_in_decades": 7.4}]}, {"of": "Backwards from the path's end over the saddle. The molecule can desorb instead, so this doesn't rank gases by how readily they react.", "rates": [{"celsius": 25, "log10_per_second": {"r²SCAN+rVV10": null, "CCSD(T) on a cluster": 8.5, "HSE06-D3(BJ)": 10.5, "rev-vdW-DF2": null, "RPBE": null, "ωB97M-V on a cluster": 9.8}}, {"celsius": 250, "log10_per_second": {"r²SCAN+rVV10": null, "CCSD(T) on a cluster": 10.1, "HSE06-D3(BJ)": 11.2, "rev-vdW-DF2": null, "RPBE": null, "ωB97M-V on a cluster": 10.8}}, {"celsius": 600, "log10_per_second": {"r²SCAN+rVV10": null, "CCSD(T) on a cluster": null, "HSE06-D3(BJ)": 11.7, "rev-vdW-DF2": null, "RPBE": null, "ωB97M-V on a cluster": null}}]}]}, "notes": ["A separate search over sites and conformers found no product of this equation alone that lies more than 0.05 eV below this path's."], "states": {"about": "All of these are r²SCAN+rVV10's, unless a key names another method. An atom's number is its place in the cell, and a bonded neighbour is any atom within about 1.3 times the sum of the covalent radii, which at a saddle can be a mere contact. Energies count from the surface before the step, with any arriving gas far away. An imaginary wavenumber is from DFT's curvature along a direction that the optimiser's model gave, so its size is roughly a lower limit. Stiff vibrations are the harmonic ones above 1300 cm⁻¹, of the atoms around the reacting bonds alone. An atom's moment is that within its Voronoi cell. A slab's gap and edges are those of the whole thin slab at its k-points, surface states and underside included, so they aren't the material's own. Where a molecule has no bound empty level, its LUMO is a state of its box. The dipole is the whole cell's, and is positive where its positive end is on top. Bader's charges are from VASP's smooth valence density, in basins that critic2 found, and in tests lay up to 0.23 e from those of our DFT code (about 6% of Si's, and 10% of H's). ", "in_order": [{"state": "the surface before the step", "is": "a minimum", "lengths_Å": {"Si85–H109": 1.49}, "stiff_vibrations_per_cm": [2177], "bonded_neighbours_Å": {"Si85": "H109 1.49, C82 1.88, C83 1.88, C73 1.88", "H109": "Si85 1.49"}, "bader_charges_e": {"Si85": 2.73, "H109": -0.65}, "gap_eV": {"r²SCAN+rVV10": 2.84, "HSE06-D3(BJ)": 3.44}, "band_edges_from_the_vacuum_eV": {"r²SCAN+rVV10": {"highest_filled": -6.13, "lowest_empty": -3.29}, "HSE06-D3(BJ)": {"highest_filled": -6.51, "lowest_empty": -3.07}}, "dipole_e_Å": -1.04}, {"state": "the arriving gas", "is": "a molecule of NF₂", "bonded_neighbours_Å": {"N121": "F122 1.36, F123 1.36"}, "bader_charges_e": {"N121": 0.64}, "moments_muB": {"molecule": 1.0, "N121": 0.79}, "homo_lumo_gap_eV": {"r²SCAN+rVV10": 3.42, "HSE06-D3(BJ)": 5.02}}, {"state": "the path's start", "is": "a minimum", "energy_eV": -0.11, "lengths_Å": {"N121–H109": 2.83, "Si85–H109": 1.49}, "stiff_vibrations_per_cm": [2202], "bonded_neighbours_Å": {"Si85": "H109 1.49, C82 1.88, C73 1.88, C83 1.88", "H109": "Si85 1.49", "N121": "F122 1.36, F123 1.36"}, "bader_charges_e": {"Si85": 2.73, "H109": -0.65, "N121": 0.64, "sum over the atoms from the gas": -0.02}, "moments_muB": {"cell": 1.0, "N121": 0.79}, "gap_eV": {"r²SCAN+rVV10": 2.06, "HSE06-D3(BJ)": 2.9}, "dipole_e_Å": -1.02}, {"state": "the saddle", "is": "a saddle", "energy_eV": 0.6, "lengths_Å": {"N121–H109": 1.26, "Si85–H109": 1.83}, "angles_deg": {"Si85–H109–N121": 179}, "imaginary_wavenumber_per_cm": 1392, "bonded_neighbours_Å": {"Si85": "H109 1.83, C83 1.88, C82 1.88, C73 1.88", "H109": "N121 1.26, Si85 1.83", "N121": "H109 1.26, F123 1.39, F122 1.39"}, "bader_charges_e": {"Si85": 2.22, "H109": 0.07, "N121": 0.4}, "moments_muB": {"cell": 1.0, "N121": 0.35, "Si85": 0.23, "H109": 0.16}, "gap_eV": {"r²SCAN+rVV10": 1.41, "HSE06-D3(BJ)": 2.15}, "dipole_e_Å": -1.26}, {"state": "the path's end", "is": "a minimum", "energy_eV": 0.45, "lengths_Å": {"N121–H109": 1.05, "Si85–H109": 2.49}, "stiff_vibrations_per_cm": [1351, 1466, 2882], "bonded_neighbours_Å": {"Si85": "C83 1.87, C82 1.87, C73 1.87", "H109": "N121 1.05", "N121": "H109 1.05, F123 1.41, F122 1.41"}, "bader_charges_e": {"Si85": 2.09, "H109": 0.41, "N121": 0.21}, "moments_muB": {"cell": 1.0, "Si85": 0.47, "H109": 0.16}, "gap_eV": {"r²SCAN+rVV10": 1.68, "HSE06-D3(BJ)": 2.18}, "dipole_e_Å": -1.36}, {"state": "the surface after the step", "is": "a minimum", "bonded_neighbours_Å": {"Si85": "C82 1.88, C73 1.88, C83 1.88"}, "bader_charges_e": {"Si85": 2.06}, "moments_muB": {"cell": 1.0, "Si85": 0.64}, "gap_eV": {"r²SCAN+rVV10": 1.74, "HSE06-D3(BJ)": 2.21}, "band_edges_from_the_vacuum_eV": {"r²SCAN+rVV10": {"highest_filled": -5.38, "lowest_empty": -3.63}, "HSE06-D3(BJ)": {"highest_filled": -5.64, "lowest_empty": -3.43}}, "dipole_e_Å": -1.05}, {"state": "the leaving gas", "is": "a molecule of NHF₂", "lengths_Å": {"N121–H109": 1.03}, "stiff_vibrations_per_cm": [1336, 1450, 3296], "bonded_neighbours_Å": {"H109": "N121 1.03", "N121": "H109 1.03, F122 1.40, F123 1.40"}, "bader_charges_e": {"H109": 0.46, "N121": 0.23}, "homo_lumo_gap_eV": {"r²SCAN+rVV10": 6.85, "HSE06-D3(BJ)": 8.13}}]}, "structures": {"about": "Positions in Å of the reacting groups and the atoms that hold them, with the vacuum along +z. The minima and saddles are r²SCAN+rVV10's. The slab is periodic in its plane, so two bonded atoms may be printed a cell apart.", "the path's start": "C73 -0.89 4.61 14.65; C82 -3.55 3.07 14.65; C83 -3.55 6.15 14.65; Si85 -2.66 4.61 15.26; H109 -2.66 4.61 16.75; N121 -3.06 4.77 19.55; F122 -2.53 5.97 19.22; F123 -4.34 4.86 19.08", "the saddle": "C73 -0.88 4.61 14.65; C82 -3.55 3.07 14.65; C83 -3.55 6.15 14.66; Si85 -2.66 4.61 15.25; H109 -2.59 4.50 17.07; N121 -2.56 4.44 18.33; F122 -2.04 5.70 18.61; F123 -3.91 4.59 18.61", "the path's end": "C73 -0.88 4.61 14.65; C82 -3.56 3.07 14.65; C83 -3.55 6.16 14.65; Si85 -2.66 4.61 15.22; H109 -2.49 4.36 17.69; N121 -2.58 4.50 18.73; F122 -2.10 5.82 18.81; F123 -3.97 4.66 18.82"}, "notes_on_the_results": {"doubts": ["It ends on a hexagonally stacked bilayer, which is one of this polytype's two sorts of terrace."]}, "run_times": ["search for the step's paths with the learned potential PET-MAD and D3(BJ) (123 atoms): 2,796 s on 16 vCPUs (AMD EPYC).", "starts for a second search with the learned potential PET-MAD and D3(BJ) (123 atoms): 139 s on 8 vCPUs (Intel Xeon).", "searches for saddles and their ends with a learned potential, and not DFT (123 atoms): 15 s on one shared H100.", "single points on a second search's paths with the learned potential PET-MAD and D3(BJ) (123 atoms): 94 s on 4 vCPUs (AMD EPYC).", "search for the lowest product with the learned potential PET-MAD and D3(BJ) (123 atoms): 173 s on 16 vCPUs (AMD EPYC).", "first guesses at the step's saddles with the learned potential PET-MAD and D3(BJ) (123 atoms): 158 s on 16 vCPUs (Intel Xeon).", "relaxations with a learned potential, and not DFT (119 atoms): 6 s on one shared H100.", "checks of the proposed structures with the learned potential PET-MAD and D3(BJ) (123 atoms): 41 s on 8 vCPUs (AMD EPYC).", "single points of a molecule or a capped cluster in HSE06-D3(BJ), ωB97M-V, r²SCAN+rVV10, in a triple-zeta basis, in PySCF, 7 runs (3 to 17 atoms): 21 to 269 s each on 8 vCPUs (AMD EPYC, Intel Xeon).", "CCSD(T) of a molecule or a capped cluster in a triple-zeta basis, with MP2 in a quadruple-zeta one, in PySCF, 3 runs (3 to 14 atoms): 18 to 70 s each on 8 vCPUs (AMD EPYC, Intel Xeon).", "CCSD(T) of a molecule or a capped cluster in a triple-zeta basis, with MP2 in a quadruple-zeta one, in PySCF, 4 runs (13 to 17 atoms): 155 to 1,846 s each on 16 vCPUs (AMD EPYC, Intel Xeon)."]}